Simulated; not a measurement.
{"formula": "Pd2MoO6", "space_group": "P4_2/mnm", "property": "a calculation that gave no result", "of": {"calculation": "a fit to the energies of spin orders", "settings": {"transition": "Néel"}}, "method": {"name": "a fit to the energies of spin orders, for the crystal as relaxed in r²SCAN", "program": "The DFT code for the ground state"}, "notes": ["The remaining notes are on the crystal's structure and ground state.", "r²SCAN can choose the wrong magnetic order, or give one to a crystal that really has none."], "caution": "The crystal's structure or ground state is in some doubt; see the notes after the results.", "structure": {"cell": {"a": 4.663, "c": 9.233}, "sites": [["Pd", "4e", 0, 0, 0.3331], ["Mo", "2a", 0, 0, 0], ["O", "4f", 0.297, 0.297, 0], ["O", "8j", 0.3114, 0.3114, 0.3407]], "relaxed_in": "r²SCAN", "starting_structure": "a calculated one from the Alexandria database"}, "ground_state": {"method": "r²SCAN", "program": "dft", "energy_above_hull_meV_per_atom": 95, "magnetic_order": "antiferromagnetic"}, "notes_on_the_results": {"notes": ["The calculation in r²SCAN gave no ordering temperature. The couplings were to be fitted to the energies of collinear orders. 14 runs were made, in cells of up to 36 atoms, of which 13 are left out, for moments that changed their sizes or directions. The k-meshes have 100 points. That leaves too few to fix the couplings, so there are no values. Spins that turn over or change size with their order don't follow a Heisenberg model.", "The remaining notes are on the crystal's structure and ground state.", "Without a U, the gap in r²SCAN of a compound with moments on an open d shell can be several times too narrow."]}, "run_times": {"this_calculation": ["r²SCAN single point, 7 runs (18 atoms, 100 k-points, spin-polarised): 35 to 43 s each on 4 vCPUs (Intel Xeon), summing to 4.5 min.", "r²SCAN single point, 19 runs (36 atoms, spin-polarised): from 11 s (75 k-points) to 54 s (64 k-points) on 16 vCPUs, summing to 8.9 min.", "Together these used 2.7 vCPU-hours."]}}